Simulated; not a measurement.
{"formula": "Tl2PuI2Br4", "space_group": "C2/m", "property": "magnetic ground state among collinear orders", "method": {"name": "r²SCAN+U (U = 1 eV on Pu)", "program": "dft", "known_error": "Our tests don't give its error for the magnetic order of a compound of Np or Pu, and it can choose the wrong order, or give one to a crystal that really has none."}, "notes": ["The moments are spins alone, and a site's is that within a sphere whose radius is about 0.4 of its atom's shortest bond.", "The values with spin–orbit coupling rest on a further run, with no atom moved and the spins started along c. All the others leave it out. A small change in an actinide's spin doesn't show that the coupling matters little.", "The moments on plutonium are the spins alone, without the orbital moment, which opposes the spin and is usually as large or larger. The real moments on plutonium, and their order, may be quite different, or they may vanish. With five 5f electrons plutonium's real moment is about 1 μB at most, and with six it is zero, so a larger spin here doesn't mean a larger real moment."], "caution": "Some of these results are doubtful; see the notes after them.", "values": {"magnetic_order": "antiferromagnetic", "kind_of_order_is_decided_in_this_method": false, "net_moment_μB_per_formula_unit": 0.0, "site_moments_μB": {"Pu": [4.12, -4.12], "I": [0.06, -0.06], "Br": [0.04, -0.04]}, "with_spin_orbit": {"sizes_of_spin_moments_μB": {"Pu": 3.9}}, "without_it_on_the_same_k_points": {"sizes_of_spin_moments_μB": {"Pu": 4.12}}, "list_of_orders": [{"order": "the ground state's order (spins opposed in none of the Pu–Pu pairs at 7.62 Å, all at 7.87 Å and all at 7.96 Å)", "energy_meV_per_magnetic_atom": -0.5}, {"order": "spins opposed in all of the Pu–Pu pairs at 7.62 Å, half at 7.87 Å and all at 7.96 Å", "energy_meV_per_magnetic_atom": -0.5}, {"order": "spins opposed in all of the Pu–Pu pairs at 7.62 Å, half at 7.87 Å and none at 7.96 Å", "energy_meV_per_magnetic_atom": -0.4}, {"order": "parallel spins", "energy_meV_per_magnetic_atom": 0}]}, "structure": {"cell": {"a": 13.775, "b": 7.618, "c": 7.955, "beta": 123.54}, "sites": [["Tl", "4i", 0.2388, 0, 0.6945], ["Pu", "2a", 0, 0, 0], ["I", "4i", 0.2548, 0, 0.1602], ["Br", "8j", 0.0512, 0.2487, 0.2917]], "relaxed_in": "r²SCAN+U (U = 1 eV on Pu)", "starting_structure": "a calculated one from the Alexandria database"}, "ground_state": {"method": "r²SCAN+U", "program": "dft", "energy_above_hull_meV_per_atom": 67}, "notes_on_the_results": {"notes": ["By their coarse meshes of k-points, the list's energies can be several meV off.", "The crystal's relaxation began in space group I4/mmm with 9 atoms in the primitive cell, and didn't keep that symmetry.", "The magnetic order is undecided, since the lowest states are too close to rank with confidence. One of them has a net moment of 4.0 μB per formula unit, and the values are for another. Spins are parallel out to 7.62 Å, and opposed in all of the Pu–Pu pairs at 7.87 Å and in all at 7.96 Å. With its spins parallel, the net moment is 4.00 μB per formula unit, which counts the spin outside the spheres too. The spins lie 7.6 Å or more apart and hardly couple, so they would be paramagnetic at all but the lowest temperatures.", "This is the lowest state found from six collinear starts. The list's distances and energies, per Pu, are from rougher runs with fewer k-points, on the structure relaxed from parallel spins. With the full k-points, and relaxed only where that promised a gain, this state lies 0.5 meV per Pu below parallel spins. Relaxing this order promised next to no gain, so its structure is the one to which the parallel start relaxed. The gap depends on the order: in r²SCAN+U and on the same k-points, another state, with a net moment of 4.0 μB per formula unit, has a gap that is 0.06 eV narrower. The list leaves out further states, from +0.2 up.", "The electrons with a U may settle in several states, and this is the lowest that a search found in this cell. The orbitals with a U have less symmetry than the starting structure, and the atoms were free to follow. An order of f orbitals can distort a crystal far more here than it really does."]}}